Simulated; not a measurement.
{"formula": "Li2ZnSiO4", "space_group": "P2_1/c", "property": "refractive index and optical absorption", "method": {"name": "r²SCAN by independent particles, moved to HSE06's gap, without excitons, local fields, phonons or spin–orbit coupling", "program": "dft", "known_error": "In our tests on 54 crystals with direct gaps over 1.2 eV, it missed the refractive index measured below the gap by 3% on average, while Abbe numbers were about a quarter too high, and absorption near the edge was often only half the measured."}, "notes": ["The remaining notes are on the crystal's structure and ground state.", "A real form can lie above another if it is made at high pressure or temperature. DFT can also misrank two forms, as r²SCAN puts rutile above anatase, and hcp Co above bcc.", "The gap in r²SCAN is typically 20 to 30% too narrow, by our tests."], "caution": "The crystal's structure or ground state is in some doubt; see the notes after the results.", "structure": {"cell": {"a": 5.023, "b": 10.603, "c": 7.97, "beta": 128.45}, "sites": [["Li", "4e", 0.0388, 0.0761, 0.2405], ["Li", "4e", 0.1843, 0.1634, 0.9944], ["Zn", "4e", 0.3099, 0.665, 0.0003], ["Si", "4e", 0.4345, 0.0874, 0.7471], ["O", "4e", 0.1075, 0.0893, 0.7466], ["O", "4e", 0.2443, 0.6604, 0.5388], ["O", "4e", 0.3252, 0.16, 0.5309], ["O", "4e", 0.4489, 0.0574, 0.2453]], "relaxed_in": "r²SCAN", "starting_structure": "a calculated one from the Materials Project"}, "values": {"refractive_index_at_long_wavelengths": 1.64, "electronic_permittivity": 2.68, "refractive_index_at_589_nm": 1.65, "refractive_index_at_589_nm_by_polarisation": {"at 6° from c": 1.64, "along b": 1.65, "nearly perpendicular to the bc plane": 1.66}, "birefringence_at_long_wavelengths": 0.02, "birefringence_at_589_nm": 0.021, "abbe_number": 63, "onset_of_direct_absorption_at_1_per_μm_eV": 6.22, "onset_above_band_gap_eV": 0.38, "onset_of_direct_absorption_at_10_per_μm_eV": 6.83, "direct_absorption_at_589_nm_per_μm": 0, "efficiency_of_an_ideal_solar_cell_0.5_μm_thick_by_direct_absorption_percent": 0.0}, "ground_state": {"method": "r²SCAN", "program": "dft", "energy_above_hull_meV_per_atom": 6, "magnetic_order": "none"}, "notes_on_the_results": {"notes": ["Every transition is moved up by 1.27 eV, which makes the least direct gap 5.85 eV, as in HSE06. That is also its band gap.", "The transition across r²SCAN's least direct gap, at Γ, is forbidden or nearly so: its Kane energy 2|p|²/m is under 0.01 eV. The first transition at that point whose mean Kane energy is 1 eV or more lies 0.33 eV higher.", "Direct absorption that is under 1 per μm, but can still matter in a thick piece, begins at the least direct gap of 5.85 eV.", "Some polarisation reaches 1 per μm at 6.18 eV, and at 6.33 eV all of them do, a spread of 0.15 eV. The first polarisation lies nearly perpendicular to the ab plane and the last along b, 90° apart.", "Up to 13 eV, the mean ε₂, smoothed by 0.1 eV, has peaks of 1.6 at 9.0 eV and 2.9 at 11.6 eV.", "The onsets share the error of HSE06's gap. In our tests on crystals other than halides to which it gave 4 to 6 eV, HSE06 missed 14 measured band gaps by 0.4 eV on average, nearly always too narrow, and 28 edges of absorption by as much, either way.", "The remaining notes are on the crystal's structure and ground state.", "The crystal lies 6 meV per atom above another structure of this formula, one from OQMD in space group Pc."]}, "run_times": {"this_property": ["HSE06 single point with band energies (32 atoms, 18 k-points, bands at 8 k-points): 22 s on 16 vCPUs (AMD EPYC).", "r²SCAN single point with independent-particle optics (32 atoms, 48 k-points, 24-point k-mesh for the optics, 172 bands, k·p interpolation between the k-points): 90 s on 4 vCPUs (AMD EPYC).", "r²SCAN single point with independent-particle optics (32 atoms, 48 k-points, 1 k-point for the optics, 54 empty bands): 11 s on 16 vCPUs (AMD EPYC).", "Together these used 15 vCPU-minutes."]}}